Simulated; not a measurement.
{"formula": "LiAg5Cl6", "space_group": "C2/m", "property": "band gap", "method": {"name": "HSE06, without phonons or spin–orbit coupling, but for the values that name the coupling", "program": "dft", "known_error": "In our tests on 80 compounds of Cu or Ag, HSE06 missed the measured gap by 0.35 eV on average, and was usually too narrow."}, "notes": ["HSE06's band edges were sought on its k-mesh, at points where the ground state's bands lie at or near their edges, and where its own levels pointed to a narrower gap. So a place that symmetry doesn't fix is usually taken from those bands, and is only rough.", "Coordinates of k are in the reciprocal axes of the conventional cell."], "structure": {"cell": {"a": 6.746, "b": 11.673, "c": 6.709, "beta": 109.71}, "sites": [["Li", "2a", 0, 0, 0], ["Ag", "2d", 0, 0.5, 0.5], ["Ag", "4g", 0, 0.3333, 0], ["Ag", "4h", 0, 0.1688, 0.5], ["Cl", "4i", 0.2386, 0, 0.7632], ["Cl", "8j", 0.2412, 0.1603, 0.2458]], "relaxed_in": "r²SCAN", "starting_structure": "a calculated one from the Alexandria database"}, "values": {"band_gap_eV": 2.7, "gap_type": "indirect", "valence_top_at": "near k = (0.44, 0, −0.6)", "conduction_bottom_at": "Γ", "least_direct_gap_eV": 2.76, "least_direct_gap_at": "Γ", "band_gap_with_spin_orbit_eV": 2.67}, "ground_state": {"method": "r²SCAN", "program": "dft", "energy_above_hull_meV_per_atom": 11, "band_gap_eV": 1.78, "magnetic_order": "none"}, "notes_on_the_results": {"notes": ["The gap with spin–orbit coupling is HSE06's, less the 0.03 eV that the coupling takes from the gap in r²SCAN on this structure."]}, "run_times": {"this_property": ["HSE06 single point with band energies (12 atoms, 36 k-points, bands at 2 k-points): 24 s on 16 vCPUs (Intel Xeon).", "r²SCAN+SOC single point with band energies (12 atoms, 36 k-points, with a search for the band edges over many further k-points): 17 s on 16 vCPUs (Intel Xeon).", "Together these used 11 vCPU-minutes.", "Of these, the runs added for a study of the band edges with spin–orbit coupling (methods run: r²SCAN+SOC) used 4.5 vCPU-minutes.", "A calculation may also rest on runs that weren't added for it."]}}